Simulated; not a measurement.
{"material": "amorphous In₀.₇Lu₀.₃O₀.₉₁N₀.₃₉ on GaN", "family": "amorphous insulators on GaN and silicon carbide", "design": {"channel": "GaN", "host": "In", "guest": "Lu", "share": 0.3, "nitrogen": 0.3}, "what": "one cell of amorphous In₀.₇Lu₀.₃O₀.₉₁N₀.₃₉", "formula": "In35Lu15N20O45", "method": "Quenched from the melt with the learned potential PET-MAD, which also gave the vibrations, and relaxed with its cell in r²SCAN (our DFT code). The gap with vibrations is from one snapshot, so its difference from the gap at rest is noisy. A gap is at Γ. It passes over one filled level for every 20 anions, and up to as many empty ones that are spread over fewer than ten atoms. The optical permittivity is from r²SCAN in VASP.", "check_against_measurements": {"summary": "Barriers for holes were compared with 18 photoemission values from three groups, mostly of simple oxides on GaN. A change of insulator within one group's values was 0.63 eV off, against 1.03 eV for predicting no change, but among the metal oxides alone it was hardly better than predicting no change. Barriers for electrons failed the same check (1.6 eV off, no better than no change), and oxynitrides, the interface's own dipole and the other properties are unchecked.", "properties": {"barrier for holes": {"bar": "missed, with an error in a change of 0.63 eV, where 0.5 was allowed and predicting no change gives 1.03", "least_change_taken_as_resolved": "0.65 eV"}}, "failed": {"barrier for electrons": "an error in a change of 1.63 eV, against a bar of 0.50 and 1.60 for predicting no change"}}, "known_limit": "Against 12 measured cases on GaN and SiC, ten of this method's conduction edges were within about 0.8 eV, as often high as low. MgO's was about 3 eV too low, and that of an oxide of Al and Ti 1.5 eV too high. So a change in the barrier for electrons between insulators was no better than predicting none.", "caveats": ["By our own rule, a cell is partly crystallised if its cations' strongest Bragg peak is over half a perfect crystal's. Glassy ones have 0.15 to 0.4 of it, and some lie between.", "The hybrid's gaps of these glasses can miss those of real films by about 2 eV either way. Silica's is 9.9 eV against a measured 8.9 (Afanas'ev and Stesmans, 2000), and MgO's barriers on GaN are 2.3 eV for holes and 0.1 for electrons, against a measured 1.2 and 2.8 (Supardan and colleagues, 2019)."], "quench_ps": 13.8, "partly_crystallised": false, "density_g_cm3": 7.456, "optical_permittivity_zz": 5.538, "gap_ev": {"r2scan": 1.051, "hse06": 1.824, "dielectric_dependent_pbe0": 2.008, "dielectric_dependent_pbe0_with_vibrations": 1.911}, "cations": {"In": {"anions_around": 4.771, "median_bond_angstrom": 2.176}, "Lu": {"anions_around": 5.8, "median_bond_angstrom": 2.231}}, "largest_force_left_ev_angstrom": 0.067, "structure_from_learned_potential": {"lattice_angstrom": [[11.921, 0.0, 0.0], [0.0, 11.921, 0.0], [0.0, 0.0, 11.921]], "sites_fractional": [["Lu", 0.2107, 0.8534, 0.4594], ["In", 0.4759, 0.3788, 0.3988], ["In", 0.7536, 0.2881, 0.3379], ["In", 0.0784, 0.4602, 0.6919], ["In", 0.9939, 0.0132, 0.9516], ["O", 0.1639, 0.5228, 0.4035], ["O", 0.0047, 0.5954, 0.2623], ["N", 0.9261, 0.7461, 0.8032], ["In", 0.6081, 0.2186, 0.8136], ["Lu", 0.1431, 0.9528, 0.1909], ["O", 0.0252, 0.3916, 0.5249], ["N", 0.7021, 0.5399, 0.5941], ["In", 0.7428, 0.441, 0.9397], ["O", 0.2854, 0.3598, 0.8131], ["O", 0.1239, 0.8036, 0.2911], ["O", 0.0951, 0.8294, 0.5883], ["O", 0.8869, 0.9889, 0.5522], ["O", 0.2887, 0.938, 0.0941], ["O", 0.2854, 0.9719, 0.5942], ["In", 0.547, 0.1377, 0.494], ["O", 0.7039, 0.942, 0.2793], ["In", 0.665, 0.1965, 0.0911], ["In", 0.129, 0.7378, 0.9732], ["In", 0.3699, 0.7839, 0.0884], ["Lu", 0.0032, 0.0658, 0.4037], ["Lu", 0.9496, 0.7649, 0.2573], ["Lu", 0.258, 0.3351, 0.1554], ["N", 0.3121, 0.7088, 0.3922], ["O", 0.9169, 0.9222, 0.334], ["In", 0.6987, 0.3612, 0.6123], ["O", 0.8939, 0.4061, 0.083], ["In", 0.3888, 0.3375, 0.6789], ["In", 0.6947, 0.5912, 0.4225], ["O", 0.4344, 0.5942, 0.8605], ["O", 0.3825, 0.4471, 0.0876], ["N", 0.008, 0.0256, 0.7731], ["N", 0.6254, 0.2919, 0.4645], ["In", 0.1599, 0.9525, 0.7241], ["N", 0.6042, 0.7667, 0.4251], ["Lu", 0.5799, 0.6539, 0.955], ["O", 0.1664, 0.3787, 0.0041], ["In", 0.447, 0.1684, 0.2308], ["N", 0.6701, 0.5392, 0.0675], ["In", 0.7482, 0.0752, 0.631], ["In", 0.8954, 0.8964, 0.7119], ["N", 0.5767, 0.2901, 0.2189], ["O", 0.7537, 0.7941, 0.6245], ["O", 0.1283, 0.5714, 0.8665], ["N", 0.2461, 0.654, 0.0846], ["In", 0.1688, 0.2372, 0.8775], ["In", 0.8149, 0.6376, 0.7026], ["O", 0.2052, 0.5757, 0.6597], ["O", 0.3783, 0.1877, 0.5899], ["O", 0.9551, 0.6282, 0.0329], ["O", 0.5376, 0.0665, 0.104], ["O", 0.8046, 0.734, 0.1567], ["In", 0.5491, 0.5446, 0.7046], ["Lu", 0.9727, 0.2356, 0.5901], ["O", 0.4612, 0.8204, 0.9365], ["O", 0.9722, 0.5871, 0.6219], ["N", 0.4409, 0.0587, 0.3732], ["O", 0.4041, 0.4527, 0.5487], ["O", 0.4525, 0.6796, 0.6416], ["N", 0.2087, 0.8029, 0.8171], ["N", 0.0111, 0.1909, 0.9693], ["Lu", 0.2929, 0.5021, 0.9374], ["Lu", 0.8405, 0.5479, 0.1703], ["O", 0.4942, 0.8891, 0.7226], ["In", 0.6081, 0.9254, 0.8595], ["In", 0.8888, 0.2464, 0.8453], ["In", 0.5383, 0.9192, 0.3345], ["N", 0.3236, 0.2873, 0.3438], ["O", 0.3185, 0.1818, 0.1005], ["O", 0.5743, 0.1217, 0.6697], ["Lu", 0.0135, 0.4766, 0.9682], ["O", 0.6855, 0.7977, 0.9545], ["O", 0.6811, 0.5874, 0.8266], ["In", 0.4738, 0.6812, 0.3286], ["In", 0.0858, 0.7035, 0.7167], ["In", 0.1892, 0.6366, 0.2605], ["Lu", 0.8714, 0.7792, 0.9833], ["O", 0.0587, 0.2968, 0.7459], ["N", 0.8077, 0.2362, 0.6828], ["O", 0.1212, 0.183, 0.4925], ["Lu", 0.7817, 0.8658, 0.4482], ["O", 0.8547, 0.6973, 0.4042], ["N", 0.0288, 0.8679, 0.0554], ["N", 0.5547, 0.3681, 0.7329], ["O", 0.6469, 0.9851, 0.5096], ["O", 0.8927, 0.4335, 0.8431], ["O", 0.0224, 0.0851, 0.2174], ["N", 0.5503, 0.525, 0.3258], ["In", 0.6709, 0.8508, 0.1297], ["In", 0.1545, 0.3432, 0.4013], ["In", 0.8451, 0.0273, 0.2051], ["In", 0.3748, 0.7531, 0.7876], ["N", 0.5104, 0.7973, 0.1929], ["O", 0.7519, 0.9858, 0.784], ["O", 0.2777, 0.0933, 0.8398], ["O", 0.096, 0.33, 0.2367], ["N", 0.7228, 0.2615, 0.9358], ["N", 0.8092, 0.1974, 0.1951], ["O", 0.808, 0.9558, 0.0511], ["In", 0.5456, 0.4528, 0.158], ["In", 0.9725, 0.2508, 0.1392], ["O", 0.8884, 0.2007, 0.4344], ["O", 0.8157, 0.4665, 0.3426], ["In", 0.2996, 0.5876, 0.5186], ["Lu", 0.4055, 0.0524, 0.7117], ["In", 0.285, 0.1228, 0.4501], ["In", 0.5761, 0.8073, 0.5923], ["Lu", 0.3831, 0.0541, 0.9998], ["Lu", 0.9663, 0.544, 0.4343], ["O", 0.5107, 0.0743, 0.8715], ["O", 0.1796, 0.0022, 0.3683]]}, "structure_after_r2scan": {"lattice_angstrom": [[11.728, -0.17, 0.128], [-0.17, 12.193, 0.202], [0.128, 0.202, 11.91]], "sites_fractional": [["Lu", 0.209, 0.8544, 0.4551], ["In", 0.4767, 0.3825, 0.407], ["In", 0.7568, 0.288, 0.3404], ["In", 0.0497, 0.4536, 0.6829], ["In", 0.9885, 0.0104, 0.9482], ["O", 0.1642, 0.5174, 0.4058], ["O", 0.0081, 0.6009, 0.262], ["N", 0.9239, 0.7393, 0.7969], ["In", 0.6192, 0.2093, 0.8091], ["Lu", 0.1452, 0.9573, 0.1878], ["O", 0.0125, 0.3821, 0.5242], ["N", 0.7008, 0.5368, 0.5898], ["In", 0.7326, 0.4422, 0.9231], ["O", 0.2909, 0.3618, 0.8239], ["O", 0.1298, 0.8075, 0.2895], ["O", 0.0969, 0.8211, 0.5906], ["O", 0.891, 0.9892, 0.547], ["O", 0.2943, 0.943, 0.0881], ["O", 0.2853, 0.9766, 0.5911], ["In", 0.5474, 0.1394, 0.4947], ["O", 0.7072, 0.939, 0.2724], ["In", 0.6672, 0.2109, 0.0971], ["In", 0.1397, 0.7424, 0.98], ["In", 0.3747, 0.7926, 0.0892], ["Lu", 0.9998, 0.071, 0.3936], ["Lu", 0.9516, 0.7661, 0.2532], ["Lu", 0.2536, 0.3368, 0.1607], ["N", 0.3088, 0.7095, 0.401], ["O", 0.9224, 0.9222, 0.3258], ["In", 0.7018, 0.3609, 0.6128], ["O", 0.8986, 0.4047, 0.0849], ["In", 0.3919, 0.3303, 0.6878], ["In", 0.6935, 0.5944, 0.4202], ["O", 0.4364, 0.5895, 0.8537], ["O", 0.3829, 0.4497, 0.0912], ["N", 0.007, 0.0216, 0.7673], ["N", 0.6251, 0.2951, 0.4687], ["In", 0.1545, 0.9431, 0.7169], ["N", 0.6033, 0.7726, 0.424], ["Lu", 0.5823, 0.6497, 0.9485], ["O", 0.1598, 0.3798, 0.01], ["In", 0.4441, 0.1792, 0.2386], ["N", 0.6738, 0.5357, 0.0595], ["In", 0.7491, 0.0715, 0.6248], ["In", 0.8941, 0.8908, 0.7073], ["N", 0.5801, 0.2996, 0.2252], ["O", 0.7514, 0.7942, 0.6206], ["O", 0.1417, 0.5876, 0.8841], ["N", 0.2544, 0.6599, 0.0922], ["In", 0.1689, 0.2404, 0.8807], ["In", 0.8118, 0.6406, 0.6913], ["O", 0.1921, 0.5625, 0.6661], ["O", 0.3771, 0.1883, 0.5968], ["O", 0.9513, 0.6254, 0.0307], ["O", 0.5335, 0.0884, 0.1106], ["O", 0.8037, 0.7286, 0.1566], ["In", 0.5433, 0.5395, 0.6978], ["Lu", 0.9729, 0.2184, 0.5968], ["O", 0.4676, 0.8024, 0.9337], ["O", 0.9658, 0.5869, 0.6113], ["N", 0.4412, 0.0621, 0.3772], ["O", 0.4048, 0.4543, 0.559], ["O", 0.4501, 0.678, 0.6397], ["N", 0.2115, 0.8046, 0.8144], ["N", 0.0094, 0.185, 0.9681], ["Lu", 0.295, 0.5014, 0.9389], ["Lu", 0.84, 0.5439, 0.165], ["O", 0.4911, 0.8879, 0.7209], ["In", 0.606, 0.9183, 0.8593], ["In", 0.8902, 0.2501, 0.8496], ["In", 0.5391, 0.9275, 0.3338], ["N", 0.3245, 0.2898, 0.3518], ["O", 0.3098, 0.1863, 0.1125], ["O", 0.5743, 0.1161, 0.6684], ["Lu", 0.0142, 0.4818, 0.9647], ["O", 0.6895, 0.7943, 0.9548], ["O", 0.6807, 0.586, 0.8179], ["In", 0.473, 0.6875, 0.3321], ["In", 0.0885, 0.6948, 0.7238], ["In", 0.1931, 0.6419, 0.2657], ["Lu", 0.8757, 0.7733, 0.9789], ["O", 0.0607, 0.2932, 0.743], ["N", 0.8013, 0.2293, 0.6912], ["O", 0.1182, 0.1785, 0.4922], ["Lu", 0.7832, 0.8661, 0.443], ["O", 0.8521, 0.6969, 0.4025], ["N", 0.0321, 0.8654, 0.0538], ["N", 0.5608, 0.3649, 0.7411], ["O", 0.6488, 0.9877, 0.5029], ["O", 0.9012, 0.4353, 0.8327], ["O", 0.0248, 0.0878, 0.2072], ["N", 0.546, 0.5327, 0.3271], ["In", 0.6756, 0.8424, 0.1302], ["In", 0.1529, 0.3414, 0.4074], ["In", 0.846, 0.0286, 0.1948], ["In", 0.3758, 0.7487, 0.7862], ["N", 0.5091, 0.8092, 0.198], ["O", 0.7512, 0.9774, 0.7761], ["O", 0.2859, 0.1102, 0.8476], ["O", 0.0901, 0.3259, 0.246], ["N", 0.7226, 0.2677, 0.9356], ["N", 0.8101, 0.1948, 0.2004], ["O", 0.8148, 0.9552, 0.043], ["In", 0.5462, 0.4579, 0.1627], ["In", 0.9749, 0.2525, 0.1353], ["O", 0.8819, 0.1976, 0.4414], ["O", 0.8143, 0.4658, 0.3411], ["In", 0.2942, 0.5831, 0.5254], ["Lu", 0.4032, 0.0509, 0.7172], ["In", 0.2836, 0.1204, 0.4576], ["In", 0.5714, 0.8112, 0.5895], ["Lu", 0.3839, 0.073, 0.0052], ["Lu", 0.9624, 0.5386, 0.4298], ["O", 0.5168, 0.0648, 0.8751], ["O", 0.1769, 0.0057, 0.3663]]}, "run_times": ["r²SCAN and HSE06 on the channel's crystal in our DFT code (4 atoms): 11 s on 16 vCPUs (Intel Xeon).", "melt, quench and vibrations of the glass with PET-MAD, 6 runs (115 atoms): 1,849 to 3,394 s each on 4 vCPUs (AMD EPYC).", "r²SCAN relaxation of the glass in our DFT code, 6 runs (115 atoms): 380 to 664 s each on 16 vCPUs (AMD EPYC, Intel Xeon).", "levels of the glass in our DFT code, once with HSE06 and twice with dielectric-dependent PBE0, 6 runs (115 atoms): 629 to 1,023 s each on 16 vCPUs (AMD EPYC, Intel Xeon).", "melt and quench of the insulator on the channel with PET-MAD, 10 runs (298 atoms): 727 to 1,583 s each on 16 vCPUs (AMD EPYC, Intel Xeon).", "r²SCAN relaxation of the stack in our DFT code, 10 runs (388 atoms): 654 to 1,577 s each on 16 vCPUs (AMD EPYC, Intel Xeon)."]}